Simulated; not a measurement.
{"formula": "ErMoO4F", "space_group": "P2_1/c", "property": "point defect", "of": {"defect": "Mg on Er's site"}, "method": {"name": "r²SCAN supercell at one k-point, searched from several starting structures in PBEsol, corrected for its size, and set against HSE06's band edges", "program": "VASP 6.6.1, with our DFT code for the band edges and the permittivity, and pydefect 0.10.1 for the correction", "known_error": "Twenty-four acceptors' levels were 0.26 eV from measured ones on average, and mostly too deep, and localised holes were up to 0.8 eV too deep; formation energies were 0.5 eV off for Schottky and Frenkel pairs, nearly all in halides, and a like calculation of neutral oxygen vacancies was 0.8 eV off."}, "notes": ["Charges from +1 to −1 were calculated, in a supercell of 84 atoms whose images lie 9.8 Å apart. There, at one mean-value k-point, away from Γ, VASP relaxed eight defect structures with PBEsol, and then, with r²SCAN, the best at each charge that the defect held. A relaxation stops, often at its first step in the second functional, once it is predicted to gain under 4 meV more in the first or 8 meV in the second, and that gain is counted. One that runs out of steps may have up to 50 meV left. The size correction (after Kumagai and Oba) uses a static permittivity of 8.9 to 11.6 by axis.", "Aligned by the mean electrostatic potential, HSE06's valence-band top lies 0.72 eV below r²SCAN's, and its conduction-band bottom 0.38 eV above r²SCAN's, whose gap is 4.14 eV with the supercell's settings. The 4f electrons of Er are held in the core, so any band edge, level or trapping that they would bring is left out. Unless it is said below, a deep level stays put while those edges move, so its depth changes by that edge's shift.", "Only the nearest neighbours are listed, so longer bonds may be left out. In such a compound of Mo, HSE06's gap may be too wide as well as too narrow, and the levels' depths err with it. The edges' error also passes into the formation energies of charged states, and of those with a shallow or localised carrier.", "The remaining notes are on the crystal's structure and ground state.", "Er is calculated as trivalent, with its 4f electrons held in the core, so their moment and levels are left out. Its PAW file is pslibrary's, regenerated with an added f projector that was set by agreement with VASP.", "The gap in r²SCAN is usually too narrow, but the 4f levels that are left out, above all Pr's and Tb's, can really lie inside a wide gap, and make the real one narrower still."], "caution": "Some of these results are doubtful; see the notes after them.", "structure": {"cell": {"a": 5.161, "b": 12.183, "c": 6.587, "beta": 113.22}, "sites": [["Er", "4e", 0.1388, 0.0506, 0.3006], ["Mo", "4e", 0.4221, 0.1437, 0.871], ["O", "4e", 0.1905, 0.0651, 0.9625], ["O", "4e", 0.2602, 0.6536, 0.4039], ["O", "4e", 0.3081, 0.2219, 0.2945], ["O", "4e", 0.4976, 0.069, 0.6628], ["F", "4e", 0.0427, 0.5984, 0.9623]], "relaxed_in": "r²SCAN", "starting_structure": "a calculated one from the Materials Project"}, "values": {"host_band_gap_eV": 5.24, "stable_charges": [0, -1], "further_charges_may_be_stable": true, "transition_levels": [{"charges": "0/-1", "above_valence_band_eV": 1.48, "below_conduction_band_eV": 3.76, "kind": "hole localised at the defect"}], "formation_energy_with_fermi_level_at_valence_band_top_eV": {"0": 2.54, "-1": 4.02}, "formation_energy_with_fermi_level_in_mid_gap_eV": 1.4, "growth_for_these_energies": {"favours_the_defect": "most", "chemical_potentials_from_elements_at_0_K_eV": {"Mg": -5.49, "Er": -9.23}, "in_equilibrium_with": ["O₂ gas at 1000 K and 1 bar", "solid MgF₂ from the Materials Project", "solid MgMoO₄ from the Materials Project", "solid ErMo₂O₇F (structure by analogy)"]}, "unpaired_electrons_outside_4f_shells": {"0": 1, "-1": 0}, "capture_of_a_carrier": {"charge_before": 0, "captures": "electron", "zero_phonon_line_eV": 3.75, "relaxation_energy_eV": 2.02, "mean_phonon_energy_meV": 52, "huang_rhys_factor": 39.2, "classical_barrier_to_nonradiative_capture_eV": 0.37, "emission_peak_if_radiative_eV": 1.73, "emission_width_at_300_K_eV": 0.87}}, "ground_state": {"method": "r²SCAN", "program": "our DFT code", "energy_above_hull_meV_per_atom": 0, "magnetic_order_without_4f_moments": "none"}, "notes_on_the_results": {"notes": ["At the level (0/−1) the hole is localised on a pair of F that were 2.48 Å apart. Its energy is taken from the orbital that it empties, in the distorted cell with that orbital filled, since r²SCAN would spread it out, and moves with the valence-band top from r²SCAN to HSE06. It isn't known whether the defect can turn positive, since no starting structure put a second hole into the first one's distortion.", "At a charge of −1, it has 2 F at 2.06 to 2.23 Å and 6 O at 2.22 to 2.40 Å, where Er had 2 F at 2.19 to 2.26 Å and 6 O at 2.27 to 2.38 Å. At a charge of 0 the defect has the localised hole. It is shared by two F, which close from 2.48 to 2.01 Å and hold 68% and 29% of its orbital.", "At a charge of 0 the defect can capture an electron from the conduction-band bottom, which frees 3.75 eV. The atoms then move, by 6.3 amu^½ Å in mass-weighted distance, and give 2.02 eV to phonons, so the emission peaks at 1.73 eV. Of that relaxation, 0.32 eV is the correction for the cell's size, mostly for the ions' polarisation beyond it. The motion and its forces are only those within the cell. By the forces that set off that motion, the phonons' mean energy is 52 meV, and so the Huang–Rhys factor is 39. That makes the band 0.76 eV wide at half its height in the cold, and 0.87 eV at 300 K. The two states' parabolas cross 0.37 eV up, which is the classical barrier to capture without light. Any error in HSE06's gap passes into these energies. Stiff modes rule the phonons' mean energy, so the Huang–Rhys factor is a lower bound. The electron is taken from its band's edge, though by this method it first traps itself in this crystal, by 0.85 eV, which would lower the zero-phonon line by as much. In our tests in GaN, this method's emission peaks were 0.15 to 0.9 eV too low.", "By this method a hole also traps itself in the perfect crystal, by 0.66 eV, so no more than the rest of its depth binds it to the defect.", "F₂ and O₂ are taken as no richer than at 1000 K and 1 bar, and all else is at 0 K. With the Fermi level less than 1.21 eV below the conduction-band bottom its energy is below zero, so it would form until it had pushed the Fermi level back."]}, "run_times": {"this_property": ["Our DFT code, r²SCAN single point (28 atoms, 24 k-points): 15 s on 4 vCPUs (AMD EPYC).", "Our DFT code, HSE06 single point with band energies (28 atoms, 18 k-points, bands at 3 k-points): 3.5 min on 16 vCPUs (AMD EPYC).", "Our DFT code, r²SCAN single point with band energies (28 atoms, 48 k-points, bands at 4 k-points): 10 s on 16 vCPUs (AMD EPYC).", "Our DFT code, r²SCAN DFPT Γ-point phonons, permittivity and Born charges with their ground state (28 atoms, 24 k-points): 32 min on 16 vCPUs (Intel Xeon).", "pydefect, finite-size charge corrections, 16 runs: 2 to 4 s each on 4 vCPUs (AMD EPYC), summing to 37 s.", "Its runs, timed or not, include those on the perfect crystal, and any on an element, but not those behind its hull of competing phases."]}}